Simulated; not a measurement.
{"formula": "W3Rh5", "space_group": "Amm2", "property": "Bader charges", "method": {"name": "r²SCAN, with Bader's analysis of the density", "program": "our DFT code", "known_error": "In our tests on over 100 crystals, our DFT code's and VASP's mean charges of an element differed by 0.01 e in the median, and by about 0.3 e at most, in perchlorates, where our DFT code's match a calculation with all the electrons."}, "notes": ["Sites are numbered by element in the order of the structure's list, and are given only where an element's atoms differ by 0.05 e or more.", "A Bader charge is not an oxidation state: in a salt it's usually smaller, and in an alloy it also counts how the atoms share the space.", "Our own script averages the atoms' charges, and gives any maximum of the density on a bond between two like atoms of a non-metal or metalloid to those atoms.", "Electrons between the atoms, as in an electride, count as an atom's unless the density has a maximum there.", "The values leave out spin–orbit coupling."], "values": {"mean_charges_e": {"W": 0.81, "Rh": -0.49}, "charges_of_unlike_sites_e": {"W1": 0.9, "W2": 0.67, "W3": 0.88, "Rh1": -0.34, "Rh2": -0.52, "Rh3": -0.53}, "mean_basin_volumes_Å3": {"W": 13.7, "Rh": 14.7}}, "structure": {"cell": {"a": 4.389, "b": 5.467, "c": 9.567}, "sites": [["W", "2a", 0, 0, 0], ["W", "2a", 0, 0, 0.493], ["W", "2b", 0.5, 0, 0.6669], ["Rh", "2b", 0.5, 0, 0.1632], ["Rh", "4d", 0, 0.2488, 0.2436], ["Rh", "4e", 0.5, 0.2479, 0.9132]], "relaxed_in": "r²SCAN", "starting_structure": "a calculated one, made by putting other elements into a structure from the Materials Project or the Crystallography Open Database and relaxing it with the learned potential PET-OMat"}, "ground_state": {"method": "r²SCAN", "program": "our DFT code", "energy_above_hull_meV_per_atom": 55, "magnetic_order": "none"}, "run_times": {"this_property": ["Our DFT code, r²SCAN single point with Bader charges (8 atoms, 768 k-points): 29 s on 4 vCPUs (AMD EPYC)."]}}